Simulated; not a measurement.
{"formula": "La5Y7", "space_group": "C2/m", "property": "magnetic ground state among collinear orders", "method": {"name": "r²SCAN", "program": "dft", "known_error": "On metals with no moment on V to Ni or in an f shell in our tests, it told rightly whether a magnet has a net moment or is an antiferromagnet in 4 of 7, gave moments to 7 of 18 that have no magnetic order, and made weak magnets' moments several times too large. Its competing phases and elements may have used any of our builds. Put on one zero, their energies agreed within 0.13 meV per atom in nine of ten, but about one magnetic run in fifty ended in another state."}, "notes": ["The moments are spins alone, and a site's is that within a sphere whose radius is about 0.4 of its atom's shortest bond.", "A label such as La3 counts that element's sites, in the structure's order.", "r²SCAN can give a metal moments that are too large, or that the real one lacks, and can choose the wrong order."], "caution": "Some of these results are doubtful; see the notes after them.", "values": {"magnetic_order": "antiferromagnetic", "kind_of_order_is_decided_in_this_method": true, "net_moment_μB_per_formula_unit": 0.0, "site_moments_μB": {"La3": [0.04, -0.04], "Y2": [0.06, -0.06], "Y4": [0.03, -0.03]}, "list_of_orders": [{"order": "the ground state's order (spins opposed in all of the Y2–Y4 pairs at 3.65 Å and all of the Y4–Y4 pairs at 6.33 Å)", "energy_meV_per_magnetic_atom": -38}, {"order": "spins opposed in all of the Y2–Y4 pairs at 3.65 Å and half of the Y1–Y2 pairs at 3.67 Å (0.2 to 0.5 μB on only 5/7 of the Y)", "energy_meV_per_magnetic_atom": -6.2}, {"order": "parallel spins (0.2 μB on La and 0.3 μB on only 3/7 of the Y)", "energy_meV_per_magnetic_atom": 0}]}, "structure": {"cell": {"a": 19.257, "b": 3.707, "c": 13.507, "beta": 118.34}, "sites": [["La", "2a", 0, 0, 0], ["La", "4i", 0.1649, 0, 0.4963], ["La", "4i", 0.3058, 0, 0.2506], ["Y", "2d", 0, 0.5, 0.5], ["Y", "4i", 0.0263, 0, 0.7505], ["Y", "4i", 0.3341, 0, 0.0038], ["Y", "4i", 0.3628, 0, 0.7526]], "relaxed_in": "r²SCAN", "starting_structure": "a calculated one from the Alexandria database"}, "ground_state": {"method": "r²SCAN", "program": "dft", "energy_above_hull_meV_per_atom": 13}, "notes_on_the_results": {"notes": ["By their coarse meshes of k-points, the list's energies can be several meV off.", "Spins are opposed in all of the Y2–Y4 pairs at 3.67 Å and in none of the La3–La3 pairs at 3.71 Å.", "This is the lowest state found from 14 collinear starts. The list's distances and energies, per magnetic atom, are from rougher runs with fewer k-points, on the structure relaxed from parallel spins. With the two compared states relaxed and with the full k-points, this state lies 40 meV per magnetic atom below parallel spins. The list leaves out further states, from +5.0 up. The atoms that count as magnetic here are 2/5 of the La and 4/7 of the Y."]}}